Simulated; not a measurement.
{"property": "adsorption energy", "adsorbate": "SiMe4", "adsorbate_name": "tetramethylsilane", "adsorbate_formula": "C4H12Si", "surface": "bare Cu₂O(111)", "series": ["Adsorption of trimethylsilyl compounds, Me3SiX, on bare Cu₂O(111), changing the group X", "Adsorption of the methylchlorosilanes on bare Cu₂O(111), changing the number of Cl", "Adsorption of the methylsilanes on bare Cu₂O(111), changing the number of methyl groups", "Adsorption of the compounds SiX4 on bare Cu₂O(111), changing the ligands", "Adsorption of SiMe4 on bare oxides, changing the oxide"], "definition": "The energy of the slab with one adsorbate, less those of the relaxed clean slab and the free adsorbate, so that a negative one means binding. It has no zero-point, thermal or spin–orbit term.", "method": "Plane-wave PAW DFT, with a dipole correction and Gaussian smearing of 0.01 eV, extrapolated to none. r²SCAN+rVV10 relaxed the slabs at a cutoff of 570 eV with the Γ point. rev-vdW-DF2, RPBE-D3, HSE06-D3 and ωB97M-V are self-consistent single points on those structures, at 510 eV (570 for ωB97M-V). D3 is the dftd3 library's, with zero damping for RPBE and Becke–Johnson damping for HSE06. The free adsorbate is in a box, at Γ, relaxed from a conformer that the learned potential OrbMol chose. The DFT code's cutoffs are the middle of a smooth edge, and its single points have its search for lower electronic states. The slab's runs have no spin, and that with the adsorbate was tested for a magnetic state.", "slab": "The slab was cut from the bulk crystal, with 4 trilayers, of which the lowest 2 are held. Its back is bare and relaxed. Its cell has 32 O and 64 Cu, and one adsorbate on one side, which is 0.81 per nm².", "search": "The learned potential PET-MAD with D3 and another learned potential proposed poses from 240 starts and 48 further moves. DFT took a few steps in 10 trials, and went on to relax 4. The search was for the whole molecule, and didn't look for its reactions, whose products may lie much lower. Starts were put in contact, so a barrier may lie between the gas and a structure here.", "known_errors": "Against 25 measured energies of small molecules on bare MgO, TiO₂ and ZnO, r²SCAN+rVV10 passed our check. It missed them by 0.12 eV on average (20% of their mean), always binding too strongly, and changes between like cases by 0.08 eV (23%). The other methods' errors in the energies were 9% in rev-vdW-DF2, 17% in RPBE-D3, 24% in HSE06-D3 and 19% in ωB97M-V. None of those adsorbates had Si, so this case counts as unchecked. In 76 adsorptions of molecules on silicon and, less often, its oxide and nitride, mostly weak ones, the mean differences from our values corrected to CCSD(T) were 8% (0.05 eV) for r²SCAN+rVV10, 10% for rev-vdW-DF2, 12% for ωB97M-V, 15% for RPBE-D3 and 17% for HSE06-D3. In 70 random cases, two searches that were at least as thorough as this one differed by over 0.05 eV in five (by up to 1.2 eV, or about 50%), and in a sixth only one of them found a minimum with the molecule whole. So a lower structure is missed in a few per cent or more. In 25 cases, 1.3 to 2 times the area moved the energy by 0.02 eV on average (1%), and 0.19 at most. In 27 cases on nine crystalline faces, a slab half as thick again moved it by 0.01 eV on average (1%) and 0.08 at most, but on rutile TiO₂(110) the thickness moved it by up to 0.3 eV (12%).", "notes": ["This is the stoichiometric face, whose singly bonded Cu have sunk sideways, 1.6 Å from their sites, and move easily. A face without them may be more stable, and wasn't tried.", "Relaxed again without the adsorbate, the slab ended 0.11 eV below its first form in r²SCAN+rVV10, and the energies count from that lower one. The search was then made again on the lowered slab, and its counts are of that second one."], "adsorption_energy_eV": {"r²SCAN+rVV10": -0.81, "rev-vdW-DF2": -0.61, "RPBE-D3": -0.91, "HSE06-D3": -1.01, "ωB97M-V": -0.89}, "agreement": "The 5 functionals agree on the sign. They span 0.40 eV, or 49% of r²SCAN+rVV10's value.", "log10_of_the_desorption_rate_per_s": {"about": "Only an estimate, which takes the binding energy for the barrier. Its prefactor of 1e16 per second is assumed, and could be off by two or three powers of ten. Each 0.1 eV of error in the energy is about another, and r²SCAN+rVV10 mostly binds too strongly, so the true rate is probably higher, and may lie outside the range. A reaction may come first.", "150 °C": {"r²SCAN+rVV10": 6, "range_over_the_functionals": [4, 9]}, "300 °C": {"r²SCAN+rVV10": 9, "range_over_the_functionals": [7, 11]}}, "in_r²SCAN+rVV10": {"geometry": {"about": "A bond here is a distance within 0.4 Å of the sum of two covalent radii, or 0.3 Å with H.", "binding": "1 of its C is bonded to 1 Cu of the surface; 1 of its H is bonded to 1 Cu of the surface.", "bonds_to_the_surface": {"adsorbate C (which had bonds to 3 H and 1 Si) to surface Cu (which had bonds to 1 O)": {"ang": [2.19], "bond_index_ICOBI": [0.14]}, "adsorbate H (which had bonds to 1 C) to surface Cu (which had bonds to 1 O)": {"ang": [1.9], "bond_index_ICOBI": [0.04]}}, "height_of_its_lowest_C_over_the_outermost_O_ang": 1.59, "its_most_changed_bonds_free_and_adsorbed_ang": {"Si–C": [[1.873, 1.9], [1.873, 1.864], [1.873, 1.866], [1.872, 1.866]], "C–H": [[1.092, 1.116], [1.092, 1.111], [1.092, 1.095], [1.092, 1.095]]}, "largest_move_in_the_slab_but_for_H_ang": {"Cu": 2.35}, "shortest_distance_to_its_periodic_images_ang": 7.72}, "parts_of_the_energy_eV": {"straining_the_slab": 0.24, "straining_the_adsorbate": 0.11, "joining_the_two_in_those_shapes": -1.16}, "rVV10's_term_within_the_whole_eV": -0.37, "bader_charges_e": {"net_on_the_adsorbate's_atoms": 0.06, "at_its_closest_bonds_before_and_after": {"adsorbate C (which had bonds to 3 H and 1 Si)": [-0.72, -0.77], "adsorbate H (which had bonds to 1 C)": [0.0, -0.01], "surface Cu (which had bonds to 1 O)": [0.33, 0.51]}}, "dipole_of_the_free_adsorbate_debye": 0.0, "shift_of_the_vacuum_level_on_adsorption_eV": -0.65, "structure": {"about": "In Å, from the slab's nearest atom, with z along the outward normal.", "cell_ang": [[11.965, 0.0, 0.0], [-5.982, 10.362, 0.0], [0.0, 0.0, 30.0]], "adsorbate": ["Si -1.00 1.14 3.60", "C -0.85 -0.04 5.04", "H -1.26 -1.02 4.79", "H -1.40 0.33 5.91", "H 0.19 -0.18 5.34", "C -2.78 1.31 3.07", "H -3.41 1.63 3.90", "H -2.88 2.05 2.27", "H -3.17 0.36 2.69", "C -0.26 2.81 3.99", "H -0.80 3.30 4.81", "H -0.30 3.46 3.12", "H 0.79 2.72 4.30", "C -0.01 0.42 2.15", "H -0.57 -0.47 1.80", "H 1.01 0.14 2.42", "H 0.02 1.26 1.42"], "nearest_atoms_of_the_slab": ["Cu 0.00 0.00 0.00", "O -0.16 4.22 0.60", "O -2.74 1.90 -0.46", "O -2.72 -1.61 0.47", "Cu -4.30 2.79 -0.03", "Cu -1.42 3.13 -0.10", "Cu -1.21 -2.39 -0.17", "O 2.91 -0.90 0.58", "Cu -2.67 0.07 -0.20", "Cu 1.36 3.53 -0.11", "Cu 2.93 0.79 -0.03", "O 0.35 0.48 -1.79", "Cu 1.70 -2.03 -0.13", "O -5.77 3.61 0.62", "O 2.90 2.57 -0.50", "O 0.38 -3.28 -0.46", "Cu -3.14 4.88 -0.33"]}}, "orbital_levels_from_the_vacuum_eV": {"about": "A thin slab's edges differ from a thick crystal's, and may be those of either face. An empty level within 1.2 eV of the vacuum is left out.", "r²SCAN+rVV10": {"free_adsorbate": {"highest_filled": -7.26}, "clean_slab_on_the_mesh": {"highest_filled": -5.04, "lowest_empty": -4.18}, "with_the_adsorbate_on_the_mesh": {"highest_filled": -4.38, "lowest_empty": -3.49, "shares_of_those_on_the_adsorbate": [0.0, 0.01]}}, "HSE06": {"free_adsorbate": {"highest_filled": -7.92}, "clean_slab_on_the_mesh": {"highest_filled": -5.63, "lowest_empty": -3.61}, "with_the_adsorbate_on_the_mesh": {"highest_filled": -5.04, "lowest_empty": -2.99, "shares_of_those_on_the_adsorbate": [0.0, 0.01]}}}, "runs_below": "They are those on the slab with its adsorbate, and any that ran out of memory. The references' had like inputs, and are left out with their warnings. The first steps were stopped after six on purpose, which the DFT code can call a failure.", "run_times": ["relaxations with a learned potential, and not DFT, 2 runs (113 atoms): 33 to 57 s each on one shared H100.", "search for poses with the learned potential PET-MAD-S 1.6.0 and D3, 2 runs (113 atoms): 1,312 to 1,816 s each on 16 vCPUs (AMD EPYC, Intel Xeon).", "r²SCAN+rVV10 first steps from several poses in the DFT code, 6 runs (113 atoms): 171 to 1,544 s each on 8 vCPUs (AMD EPYC, Intel Xeon).", "r²SCAN+rVV10 relaxation, 8 runs (113 atoms): 279 to 940 s each on 8 vCPUs (AMD EPYC, Intel Xeon).", "run in the DFT code that needed more memory, 5 runs: 178 to 1,030 s each on 8 vCPUs (AMD EPYC, Intel Xeon).", "r²SCAN+rVV10 single point, 4 runs (113 atoms): 164 to 1,164 s each on 16 vCPUs (AMD EPYC, Intel Xeon).", "rev-vdW-DF2 and RPBE single points (113 atoms): 66 s on 8 vCPUs (Intel Xeon).", "HSE06 single point (113 atoms): 936 s on 8 vCPUs (AMD EPYC).", "ωB97M-V single point (113 atoms): 2,009 s on 16 vCPUs (AMD EPYC)."]}